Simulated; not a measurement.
{"formula": "Ni6RuPt5", "space_group": "Immm", "property": "Mössbauer parameters", "of": {"nucleus": "99Ru"}, "method": {"name": "r²SCAN", "program": "dft", "known_error": "In our tests its isomer shifts missed 11 measured ones by 0.06 mm/s on average, of a range of 1.9."}, "notes": ["The parameters are for atoms at rest. Velocities are for the γ ray of 89.4 keV. The coupling is eQVzz, for the excited level's tabulated quadrupole moment Q of +231 mb (Stone, IAEA, INDC(NDS)-0833, 2021).", "The hyperfine field rests on the calculated magnetic order, leaves out its orbital and dipolar parts, which can be as large, and isn't given as a value. In our tests on two oxides, with parallel spins, it was 0.9 and 2.9 times the measured one.", "The isomer shift is against Ru metal, from the density at the nucleus by a straight line that is fitted to the measured shifts of 11 sites. Four of those are complex ions, which we calculated in salts of our own choice. We haven't compared this nucleus's calculated couplings with measured ones.", "Spin–orbit coupling is left out, which can move the gradients at and beside Pt. In our tests it moved some heavy elements' by next to nothing, and Bi's in Bi₂Se₃ by over half.", "The gradients are those of the magnetic state, whose order, uneven filling of the orbitals or slight distortion can give a site a gradient or an asymmetry that the structure's symmetry forbids.", "The remaining notes are on the crystal's structure and ground state.", "The magnetic orders were compared without spin–orbit coupling, which is strong on Ru, and can change which is lowest.", "r²SCAN can give a metal moments that are too large, or that the real one lacks, and can choose the wrong order."], "caution": "Some of these results are doubtful; see the notes after them.", "values": {"sites": {"Ru": {"isomer_shift_mm_per_s": -0.23, "quadrupole_coupling_mm_per_s": 0.16, "Vzz_1e21_V_per_m2": 2.0, "asymmetry": 0.04, "Vzz_axis": "along b", "contact_hyperfine_field_T": null}}}, "structure": {"cell": {"a": 3.809, "b": 7.183, "c": 11.433}, "sites": [["Ni", "4g", 0, 0.2466, 0], ["Ni", "8l", 0, 0.2516, 0.3339], ["Ru", "2b", 0, 0.5, 0.5], ["Pt", "2c", 0.5, 0.5, 0], ["Pt", "4i", 0, 0, 0.1639], ["Pt", "4j", 0.5, 0, 0.3344]], "relaxed_in": "r²SCAN", "starting_structure": "a calculated one from the Alexandria database"}, "ground_state": {"method": "r²SCAN", "program": "dft", "energy_above_hull_meV_per_atom": 43, "magnetic_order": "ferromagnetic"}, "notes_on_the_results": {"notes": ["At Ru, a coarser mesh of k-points changes the quadrupole coupling by 0.01 mm/s.", "At Ru the calculation gives a contact hyperfine field of −44.8 T, counted as positive along the crystal's net spin moment.", "By Löwdin's projections, Ru's d orbitals hold 7.31 electrons, and dxy + dx²−y² − (dxz + dyz)/2 − dz² is −0.11, with z along the axis of Vzz. These counts move charge from anions to cations, so they compare only between sites with like neighbours, and to about 0.03 electron. A positive imbalance makes Vzz more positive, but uneven p orbitals, which aren't counted, often outweigh it."]}, "run_times": {"this_property": ["r²SCAN single point with electric field gradients, 2 runs (12 atoms, spin-polarised): 57 s (540 k-points) and 99 s (1,152 k-points) on 16 vCPUs.", "r²SCAN single point (12 atoms, 768 k-points, spin-polarised): 79 s on 16 vCPUs (AMD EPYC).", "Together these used 63 vCPU-minutes."]}}